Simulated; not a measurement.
{"series": "Permittivity and gap: rock-salt MO with 2 Mg for M in 16 formula units, with its cations in a quasi-random order, stress-free", "what_changes": "M", "about": "These values are gathered from the members' own records, and the series may have further members that aren't given here. A pair of members is compared in the methods that have both. The methods disagree on it if two put it in opposite orders, each by more than any stated margin, and it's otherwise too close to tell if one is within that margin. Signs are counted likewise. A percentage is null where the mean size is within the margin. Agreement between methods doesn't show that they're right.", "quantities": [{"quantity": "1000 over the mean static permittivity", "methods_and_checks": ["DFT in VASP at 0 K, in small ordered cells, from structures that the learned potential PET-MAD proposed. Each functional has its own relaxations. Of the checks against measurements that bear on such cells, r²SCAN+rVV10 passed 2 and missed 1, as the members' records say. It missed the check of changes with doping and alloying. A doped cell is one arrangement in one shape of cell, either of which can decide the sign of a change."], "members": [{"member": "Ba", "note": "By formal charges, its ions' shifts give a polarisation in µC/cm² of 21.3 in r²SCAN+rVV10, 22.5 in PBEsol and 21.9 in the LDA. Its own record lists a doubt.", "r²SCAN+rVV10": 37.6, "PBEsol": 29.8, "LDA": 32.6}, {"member": "Ca", "r²SCAN+rVV10": 59.9, "PBEsol": 55.3, "LDA": 59.7}, {"member": "Sr", "note": "By formal charges, its ions' shifts give a polarisation in µC/cm² of 9.6 in r²SCAN+rVV10, 9.6 in PBEsol and 9 in the LDA. Its own record lists a doubt.", "r²SCAN+rVV10": 41.6, "PBEsol": 28.3, "LDA": 38.1}], "agreement": {"margin": 0.6, "all methods": {"on_each_member's_sign": {"agree": 3, "disagree": 0}, "on_each_pair's_order": {"agree": 2, "disagree": 1}}, "PBEsol against r²SCAN+rVV10": {"on_each_member's_sign": {"agree": 3, "disagree": 0}, "on_each_pair's_order": {"agree": 2, "disagree": 1}, "mean_difference": -8.57, "mean_absolute_difference_as_percent_of_the_mean_size": 18.5, "mean_absolute_difference_in_changes_between_members_as_percent_of_their_mean_size": 39.0}, "LDA against r²SCAN+rVV10": {"on_each_member's_sign": {"agree": 3, "disagree": 0}, "on_each_pair's_order": {"agree": 3, "disagree": 0}, "mean_difference": -2.9, "mean_absolute_difference_as_percent_of_the_mean_size": 6.3, "mean_absolute_difference_in_changes_between_members_as_percent_of_their_mean_size": 21.5}}}, {"quantity": "the permittivity between fields of ±1 MV/cm along the most polarisable axis", "methods_and_checks": ["DFT in VASP at 0 K, in small ordered cells, from structures that the learned potential PET-MAD proposed. Each functional has its own relaxations. For such cells it has no check against measurements. A doped cell is one arrangement in one shape of cell, either of which can decide the sign of a change."], "members": [{"member": "Ba", "note": "Its own record lists a doubt.", "r²SCAN+rVV10": 26.7, "PBEsol": 33.7, "LDA": 31.0}, {"member": "Ca", "r²SCAN+rVV10": 16.7, "PBEsol": 18.1, "LDA": 16.8}, {"member": "Sr", "note": "The field switches it in the LDA. Its own record lists a doubt.", "r²SCAN+rVV10": 36.4, "PBEsol": 50.0, "LDA": 65.0}], "agreement": {"margin": 1.1, "all methods": {"on_each_member's_sign": {"agree": 3, "disagree": 0}, "on_each_pair's_order": {"agree": 3, "disagree": 0}}, "PBEsol against r²SCAN+rVV10": {"on_each_member's_sign": {"agree": 3, "disagree": 0}, "on_each_pair's_order": {"agree": 3, "disagree": 0}, "mean_difference": 7.33, "mean_absolute_difference_as_percent_of_the_mean_size": 27.6, "mean_absolute_difference_in_changes_between_members_as_percent_of_their_mean_size": 61.9}, "LDA against r²SCAN+rVV10": {"on_each_member's_sign": {"agree": 3, "disagree": 0}, "on_each_pair's_order": {"agree": 3, "disagree": 0}, "mean_difference": 11.0, "mean_absolute_difference_as_percent_of_the_mean_size": 41.4, "mean_absolute_difference_in_changes_between_members_as_percent_of_their_mean_size": 144.7}}}, {"quantity": "the gap, in eV", "methods_and_checks": ["DFT in VASP at 0 K, in small ordered cells, from structures that the learned potential PET-MAD proposed. Each functional has its own relaxations, but for the hybrids and any G₀W₀, which are on the r²SCAN+rVV10 structures. Of the checks against measurements that bear on such cells, HSE06 passed 1 and missed none, as the members' records say. A doped cell is one arrangement in one shape of cell, either of which can decide the sign of a change."], "members": [{"member": "Ba", "note": "Its own record lists a doubt.", "r²SCAN+rVV10": 2.78, "PBEsol": 2.39, "LDA": 2.26, "HSE06": 3.81, "dielectric-dependent hybrid": 4.43}, {"member": "Ca", "r²SCAN+rVV10": 4.32, "PBEsol": 3.7, "LDA": 3.6, "HSE06": 5.5, "dielectric-dependent hybrid": 6.36}, {"member": "Sr", "note": "Its own record lists a doubt.", "r²SCAN+rVV10": 3.89, "PBEsol": 3.35, "LDA": 3.25, "HSE06": 4.97, "dielectric-dependent hybrid": 5.79}], "agreement": {"margin": 0.02, "all methods": {"on_each_member's_sign": {"agree": 3, "disagree": 0}, "on_each_pair's_order": {"agree": 3, "disagree": 0}}, "PBEsol against r²SCAN+rVV10": {"on_each_member's_sign": {"agree": 3, "disagree": 0}, "on_each_pair's_order": {"agree": 3, "disagree": 0}, "mean_difference": -0.517, "mean_absolute_difference_as_percent_of_the_mean_size": 14.1, "mean_absolute_difference_in_changes_between_members_as_percent_of_their_mean_size": 14.9}, "LDA against r²SCAN+rVV10": {"on_each_member's_sign": {"agree": 3, "disagree": 0}, "on_each_pair's_order": {"agree": 3, "disagree": 0}, "mean_difference": -0.627, "mean_absolute_difference_as_percent_of_the_mean_size": 17.1, "mean_absolute_difference_in_changes_between_members_as_percent_of_their_mean_size": 13.0}, "HSE06 against r²SCAN+rVV10": {"on_each_member's_sign": {"agree": 3, "disagree": 0}, "on_each_pair's_order": {"agree": 3, "disagree": 0}, "mean_difference": 1.1, "mean_absolute_difference_as_percent_of_the_mean_size": 29.9, "mean_absolute_difference_in_changes_between_members_as_percent_of_their_mean_size": 9.7}, "dielectric-dependent hybrid against r²SCAN+rVV10": {"on_each_member's_sign": {"agree": 3, "disagree": 0}, "on_each_pair's_order": {"agree": 3, "disagree": 0}, "mean_difference": 1.86, "mean_absolute_difference_as_percent_of_the_mean_size": 50.9, "mean_absolute_difference_in_changes_between_members_as_percent_of_their_mean_size": 25.3}}}]}